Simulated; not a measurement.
{"material": "amorphous Ti₀.₆Si₀.₄O₂ on InGaAs₂", "family": "amorphous insulators on silicon, germanium and other cubic channels", "design": {"channel": "InGaAs2", "host": "Ti", "guest": "Si", "share": 0.4, "nitrogen": 0}, "what": "one periodic stack of amorphous Ti₀.₆Si₀.₄O₂ and InGaAs₂(001), with two interfaces", "formula": "Ga24In24Ti30As40O112Si20", "method": "A stack is periodic, with two abrupt interfaces on InGaAs₂(001), and has no native oxide, interlayer, hydrogen or fixed charge. Both of the channel's faces end in Ga and In. The insulator has just enough extra anions to take the electrons of the faces' cut bonds. The channel is an unstrained, ordered cell of eight atoms, and not a random alloy. The insulator was melted and quenched between the faces by the learned potential PET-MAD, with every mass set to 25 u, under restraints that keep the channel whole, its back bonds free of anions, the anions apart and the film unpolarised. Then r²SCAN relaxed it for up to about eight steps at one k-point, with the channel's inner planes held, and lined up the two sides by the potentials at their atoms. The insulator's edges are medians over 6 cells of the glass alone, which PET-MAD quenched and r²SCAN relaxed. They are from PBE0 with 1/ε∞ of exact exchange, in one snapshot of PET-MAD's zero-point and 300 K vibrations. The channel's edges are HSE06's at r²SCAN's lattice, with the valence edge raised as spin–orbit coupling raises r²SCAN's. The code is our DFT code, but for the channel's lattice and spin–orbit shift and the glass's ε∞, which are VASP's.", "check_against_measurements": {"summary": "This method failed its check, against internal photoemission from one group on 12 channels and photoemission from seven groups on silicon. Between channels, a change in the insulator's conduction edge over the channel's valence edge was 0.68 eV off (root mean square), where 0.5 was allowed and predicting no change gives 0.70. A change of insulator was 0.69 eV off for electrons, against 0.64, and 0.87 for holes, against 0.92. Without silica, both were about twice as far off as predicting no change. Against internal photoemission, the conduction edges of insulators other than silica lay 0.5 eV too low on silicon, on average, and 0.5 eV too high on germanium. Barriers for holes were 0.7 eV too high on average, and Al₂O₃'s and HfO₂'s on silicon 0.9 to 2.3 eV too high. Nine of the alloy channels weren't compared, SiGe among them. The channel's gap, which the barrier for electrons subtracts, is unchecked, as are the density, the permittivity and the bonds.", "properties": {}}, "caveats": ["The potential feels no long-range field, and it sets where the ions near the interface end up, and so the interface's dipole. Melting eight pairs again in r²SCAN moved their mean barriers by up to 0.7 eV, and the standard errors leave that out.", "A stack has a gap if r²SCAN gives it over 0.3 eV at its one k-point. The others are averaged in, and the mean is unsound if they are the majority.", "By our own rule, a cell is partly crystallised if its cations' strongest Bragg peak is over half a perfect crystal's. Glassy ones have 0.15 to 0.4 of it, and some lie between.", "The hybrid's gaps of these glasses can miss those of real films by about 2 eV either way. Silica's is 9.9 eV against a measured 8.9 (Afanas'ev and Stesmans, 2000)."], "this_stack": {"electron_barrier_ev": 2.386, "hole_barrier_ev": 3.212, "r2scan_gap_at_one_k_point_ev": 1.404}, "mean_of_all_stacks": {"electron_barrier_ev": 2.17, "hole_barrier_ev": 3.428, "percent_with_a_gap": 100.0}, "partly_crystallised": false, "strongest_bragg_peak_of_the_cations": 0.245, "mean_atom_of_the_channel_faces": {"bonds_to_insulator_anions": 2.312, "bonds_to_insulator_cations": 0.25, "bonds_along_the_face": 0.0, "share_with_under_four_bonds": 0.0}, "largest_force_left_ev_angstrom": 0.158, "quench_ps": 13.8, "structure_from_learned_potential": {"lattice_angstrom": [[11.782, 0.0, 0.0], [0.0, 11.782, 0.0], [0.0, 0.0, 33.374]], "sites_fractional": [["Ga", 0.9847, 0.9897, 0.4241], ["In", 0.2888, 0.2559, 0.4488], ["Ga", 0.9844, 0.4741, 0.4387], ["In", 0.2067, 0.7746, 0.4501], ["Ga", 0.5346, 0.0212, 0.4436], ["In", 0.73, 0.253, 0.4344], ["Ga", 0.5118, 0.5335, 0.4373], ["In", 0.7509, 0.7321, 0.4388], ["As", 0.1322, 0.3705, 0.4018], ["As", 0.3971, 0.1244, 0.3988], ["As", 0.118, 0.8728, 0.3889], ["As", 0.3788, 0.6549, 0.4002], ["As", 0.5975, 0.3812, 0.3922], ["As", 0.8819, 0.1413, 0.3936], ["As", 0.619, 0.8728, 0.3993], ["As", 0.8951, 0.6209, 0.3949], ["Ga", 0.0117, 0.259, 0.3527], ["In", 0.2595, 0.0076, 0.3524], ["Ga", 0.998, 0.7457, 0.3498], ["In", 0.2578, 0.5098, 0.3562], ["Ga", 0.497, 0.2482, 0.3506], ["In", 0.7498, 0.9986, 0.3532], ["Ga", 0.4985, 0.7535, 0.3529], ["In", 0.7499, 0.5003, 0.3529], ["As", 0.1151, 0.125, 0.3089], ["As", 0.385, 0.375, 0.3089], ["As", 0.1151, 0.625, 0.3089], ["As", 0.385, 0.875, 0.3089], ["As", 0.6151, 0.125, 0.3089], ["As", 0.885, 0.375, 0.3089], ["As", 0.6151, 0.625, 0.3089], ["As", 0.885, 0.875, 0.3089], ["Ga", 0.0, 0.0, 0.2648], ["In", 0.25, 0.25, 0.2648], ["Ga", 0.0, 0.5, 0.2648], ["In", 0.25, 0.75, 0.2648], ["Ga", 0.5, 0.0, 0.2648], ["In", 0.75, 0.25, 0.2648], ["Ga", 0.5, 0.5, 0.2648], ["In", 0.75, 0.75, 0.2648], ["As", 0.1151, 0.375, 0.2206], ["As", 0.385, 0.125, 0.2206], ["As", 0.1151, 0.875, 0.2206], ["As", 0.385, 0.625, 0.2206], ["As", 0.6151, 0.375, 0.2206], ["As", 0.885, 0.125, 0.2206], ["As", 0.6151, 0.875, 0.2206], ["As", 0.885, 0.625, 0.2206], ["Ga", 0.0, 0.25, 0.1765], ["In", 0.25, 0.0, 0.1765], ["Ga", 0.0, 0.75, 0.1765], ["In", 0.25, 0.5, 0.1765], ["Ga", 0.5, 0.25, 0.1765], ["In", 0.75, 0.0, 0.1765], ["Ga", 0.5, 0.75, 0.1765], ["In", 0.75, 0.5, 0.1765], ["As", 0.1151, 0.125, 0.1324], ["As", 0.385, 0.375, 0.1324], ["As", 0.1151, 0.625, 0.1324], ["As", 0.385, 0.875, 0.1324], ["As", 0.6151, 0.125, 0.1324], ["As", 0.885, 0.375, 0.1324], ["As", 0.6151, 0.625, 0.1324], ["As", 0.885, 0.875, 0.1324], ["Ga", 0.999, 0.0044, 0.0902], ["In", 0.2517, 0.2533, 0.0867], ["Ga", 0.9981, 0.4988, 0.0878], ["In", 0.2517, 0.7487, 0.0892], ["Ga", 0.4974, 0.0065, 0.0889], ["In", 0.7468, 0.2539, 0.0867], ["Ga", 0.5013, 0.4992, 0.0848], ["In", 0.7497, 0.7467, 0.0888], ["As", 0.1186, 0.3808, 0.0418], ["As", 0.3908, 0.1309, 0.043], ["As", 0.1143, 0.8796, 0.0496], ["As", 0.3816, 0.6305, 0.0412], ["As", 0.6201, 0.3755, 0.0377], ["As", 0.893, 0.1323, 0.0448], ["As", 0.6174, 0.883, 0.047], ["As", 0.8824, 0.6235, 0.0443], ["Ga", 0.0182, 0.2428, 0.9978], ["In", 0.2425, 0.006, 0.0061], ["Ga", 0.002, 0.7567, 0.0056], ["In", 0.2044, 0.5501, 0.0003], ["Ga", 0.505, 0.244, 0.9935], ["In", 0.7798, 0.9796, 0.0075], ["Ga", 0.4831, 0.786, 0.0046], ["In", 0.7755, 0.487, 0.9956], ["O", 0.4588, 0.872, 0.6643], ["O", 0.7616, 0.2507, 0.9365], ["O", 0.8094, 0.7409, 0.4996], ["O", 0.6863, 0.2347, 0.812], ["O", 0.7851, 0.5242, 0.5205], ["O", 0.5084, 0.6943, 0.8796], ["O", 0.4188, 0.9246, 0.5837], ["O", 0.7599, 0.1767, 0.5725], ["O", 0.568, 0.1536, 0.9548], ["O", 0.4408, 0.3973, 0.6337], ["O", 0.3012, 0.7672, 0.6232], ["Si", 0.2373, 0.2941, 0.8729], ["Si", 0.9971, 0.6333, 0.676], ["O", 0.0911, 0.6453, 0.6408], ["O", 0.5777, 0.3426, 0.5622], ["Si", 0.4963, 0.0003, 0.8687], ["Ti", 0.6885, 0.1224, 0.9213], ["Si", 0.7149, 0.7701, 0.7728], ["Ti", 0.0998, 0.0889, 0.927], ["Ti", 0.7294, 0.4977, 0.7466], ["Ti", 0.6663, 0.7772, 0.6069], ["O", 0.5437, 0.7208, 0.9598], ["Si", 0.8215, 0.6491, 0.5373], ["Ti", 0.4116, 0.162, 0.7482], ["O", 0.8667, 0.8879, 0.4423], ["Ti", 0.4138, 0.0956, 0.5797], ["O", 0.0335, 0.987, 0.477], ["Si", 0.8865, 0.3074, 0.9339], ["O", 0.6344, 0.234, 0.6432], ["Ti", 0.0858, 0.8958, 0.8163], ["Si", 0.0399, 0.9942, 0.5959], ["O", 0.2498, 0.4912, 0.9386], ["O", 0.8921, 0.3868, 0.8947], ["O", 0.2144, 0.9571, 0.9411], ["O", 0.7498, 0.5314, 0.9373], ["O", 0.1834, 0.1797, 0.8919], ["O", 0.8755, 0.2082, 0.77], ["Si", 0.5602, 0.2261, 0.8308], ["O", 0.906, 0.3704, 0.9777], ["O", 0.2295, 0.9351, 0.8257], ["Ti", 0.6057, 0.1425, 0.688], ["O", 0.3367, 0.0284, 0.7587], ["O", 0.1211, 0.1509, 0.7863], ["O", 0.7496, 0.7745, 0.9188], ["O", 0.0481, 0.5568, 0.7126], ["O", 0.4422, 0.5341, 0.4854], ["O", 0.9523, 0.652, 0.5507], ["Ti", 0.1527, 0.1261, 0.6747], ["O", 0.6759, 0.9184, 0.586], ["O", 0.3559, 0.8256, 0.7437], ["O", 0.5032, 0.0295, 0.7135], ["O", 0.6809, 0.1833, 0.7331], ["O", 0.6659, 0.5632, 0.4552], ["Si", 0.3755, 0.4211, 0.935], ["O", 0.4667, 0.2356, 0.6999], ["O", 0.3603, 0.2486, 0.5858], ["O", 0.368, 0.7486, 0.8195], ["O", 0.8335, 0.9697, 0.5233], ["O", 0.2358, 0.0004, 0.6871], ["Ti", 0.9942, 0.1159, 0.757], ["O", 0.7817, 0.1172, 0.8733], ["O", 0.6852, 0.0168, 0.6724], ["O", 0.2906, 0.2543, 0.7492], ["O", 0.0873, 0.0807, 0.6289], ["O", 0.0549, 0.1793, 0.7116], ["O", 0.3993, 0.9669, 0.9008], ["O", 0.2474, 0.2424, 0.6616], ["O", 0.3882, 0.8978, 0.9806], ["O", 0.1088, 0.3691, 0.7688], ["Si", 0.423, 0.8267, 0.6193], ["O", 0.1051, 0.6735, 0.9797], ["Ti", 0.96, 0.8447, 0.7371], ["Si", 0.3351, 0.8909, 0.9347], ["O", 0.455, 0.5337, 0.9295], ["Ti", 0.8021, 0.5133, 0.8886], ["Si", 0.7396, 0.466, 0.4804], ["O", 0.7238, 0.4557, 0.694], ["O", 0.1017, 0.6104, 0.8953], ["O", 0.84, 0.411, 0.4515], ["O", 0.4254, 0.2774, 0.4909], ["O", 0.9034, 0.9862, 0.6018], ["O", 0.7656, 0.0088, 0.9461], ["Ti", 0.7839, 0.0204, 0.5712], ["O", 0.3516, 0.4981, 0.5586], ["O", 0.6879, 0.5088, 0.8515], ["O", 0.6686, 0.3496, 0.4884], ["O", 0.9825, 0.7769, 0.9181], ["O", 0.0428, 0.7647, 0.4875], ["Si", 0.0047, 0.6955, 0.8805], ["O", 0.7041, 0.6453, 0.7525], ["O", 0.0918, 0.8458, 0.7656], ["O", 0.3444, 0.7532, 0.9252], ["Si", 0.5845, 0.4643, 0.8243], ["O", 0.6846, 0.7905, 0.6603], ["O", 0.4814, 0.1886, 0.7938], ["Ti", 0.9213, 0.8765, 0.4925], ["Ti", 0.0749, 0.6341, 0.5161], ["O", 0.9781, 0.0126, 0.8133], ["O", 0.0924, 0.8667, 0.5972], ["O", 0.7495, 0.0357, 0.7928], ["Ti", 0.6119, 0.8949, 0.6918], ["O", 0.8923, 0.626, 0.8686], ["Si", 0.7449, 0.1655, 0.7755], ["Ti", 0.3621, 0.9405, 0.7104], ["O", 0.1559, 0.4061, 0.8756], ["O", 0.6105, 0.9408, 0.8858], ["O", 0.8742, 0.4666, 0.7616], ["O", 0.1768, 0.167, 0.4824], ["O", 0.6244, 0.4343, 0.779], ["Si", 0.4621, 0.6726, 0.9259], ["O", 0.0286, 0.5129, 0.4885], ["O", 0.9647, 0.7585, 0.692], ["O", 0.6166, 0.1417, 0.4667], ["Ti", 0.1622, 0.7314, 0.6047], ["O", 0.3969, 0.749, 0.5258], ["Si", 0.8333, 0.4453, 0.6641], ["Ti", 0.5564, 0.2398, 0.5103], ["Ti", 0.8362, 0.0199, 0.8382], ["Ti", 0.874, 0.8792, 0.9264], ["O", 0.943, 0.9922, 0.728], ["Ti", 0.3445, 0.605, 0.5184], ["O", 0.2607, 0.2821, 0.8255], ["O", 0.886, 0.5717, 0.6568], ["O", 0.991, 0.2179, 0.939], ["O", 0.795, 0.3936, 0.6209], ["O", 0.4041, 0.3514, 0.9742], ["O", 0.0509, 0.7702, 0.8437], ["O", 0.4818, 0.9444, 0.4869], ["O", 0.9304, 0.3721, 0.6877], ["Ti", 0.3518, 0.8909, 0.7968], ["O", 0.4834, 0.5553, 0.8192], ["O", 0.2483, 0.9042, 0.4907], ["Ti", 0.6951, 0.2922, 0.5997], ["O", 0.224, 0.6268, 0.4829], ["O", 0.6701, 0.7705, 0.8186], ["O", 0.444, 0.1077, 0.6339], ["O", 0.3523, 0.3364, 0.8973], ["O", 0.8241, 0.886, 0.8644], ["Ti", 0.1649, 0.0418, 0.5098], ["Si", 0.1927, 0.2672, 0.7832], ["O", 0.068, 0.0465, 0.5521], ["Ti", 0.4311, 0.387, 0.581], ["O", 0.3092, 0.5781, 0.8672], ["O", 0.5324, 0.3519, 0.8461], ["O", 0.184, 0.6554, 0.5576], ["O", 0.9881, 0.0006, 0.9102], ["O", 0.5187, 0.7377, 0.6043], ["Ti", 0.9992, 0.4241, 0.7342], ["Si", 0.2029, 0.5257, 0.8921], ["O", 0.305, 0.0485, 0.5404], ["O", 0.1261, 0.1263, 0.9821], ["O", 0.8487, 0.8035, 0.7713], ["O", 0.532, 0.124, 0.5475], ["Si", 0.4141, 0.6456, 0.8451], ["O", 0.6444, 0.8525, 0.7424], ["O", 0.7427, 0.68, 0.5747], ["Ti", 0.394, 0.252, 0.6502], ["Ti", 0.6844, 0.8089, 0.8728], ["Ti", 0.3815, 0.9024, 0.5229], ["O", 0.5398, 0.1354, 0.8681], ["O", 0.8974, 0.8593, 0.9827], ["O", 0.4675, 0.9613, 0.824]]}, "structure_after_r2scan": {"lattice_angstrom": [[11.782, 0.0, 0.0], [0.0, 11.782, 0.0], [0.0, 0.0, 33.374]], "sites_fractional": [["Ga", 0.977, 0.981, 0.4229], ["In", 0.2866, 0.2504, 0.4511], ["Ga", 0.98, 0.4717, 0.4383], ["In", 0.216, 0.7621, 0.4472], ["Ga", 0.5357, 0.0153, 0.4446], ["In", 0.7307, 0.2499, 0.4364], ["Ga", 0.5169, 0.529, 0.4387], ["In", 0.7599, 0.7361, 0.4445], ["As", 0.13, 0.3652, 0.4029], ["As", 0.3958, 0.1208, 0.4002], ["As", 0.1153, 0.8668, 0.3891], ["As", 0.3832, 0.6507, 0.4006], ["As", 0.5984, 0.377, 0.3935], ["As", 0.8798, 0.1385, 0.3941], ["As", 0.6224, 0.8678, 0.4012], ["As", 0.8909, 0.621, 0.3959], ["Ga", 0.0096, 0.2564, 0.3529], ["In", 0.2566, 0.0049, 0.3533], ["Ga", 0.9952, 0.7427, 0.3498], ["In", 0.2556, 0.5065, 0.357], ["Ga", 0.495, 0.2463, 0.3515], ["In", 0.7473, 0.9968, 0.3535], ["Ga", 0.5007, 0.7543, 0.3532], ["In", 0.7481, 0.4989, 0.3535], ["As", 0.1151, 0.125, 0.3089], ["As", 0.385, 0.375, 0.3089], ["As", 0.1151, 0.625, 0.3089], ["As", 0.385, 0.875, 0.3089], ["As", 0.6151, 0.125, 0.3089], ["As", 0.885, 0.375, 0.3089], ["As", 0.6151, 0.625, 0.3089], ["As", 0.885, 0.875, 0.3089], ["Ga", 0.0, 0.0, 0.2648], ["In", 0.25, 0.25, 0.2648], ["Ga", 0.0, 0.5, 0.2648], ["In", 0.25, 0.75, 0.2648], ["Ga", 0.5, 0.0, 0.2648], ["In", 0.75, 0.25, 0.2648], ["Ga", 0.5, 0.5, 0.2648], ["In", 0.75, 0.75, 0.2648], ["As", 0.1151, 0.375, 0.2206], ["As", 0.385, 0.125, 0.2206], ["As", 0.1151, 0.875, 0.2206], ["As", 0.385, 0.625, 0.2206], ["As", 0.6151, 0.375, 0.2206], ["As", 0.885, 0.125, 0.2206], ["As", 0.6151, 0.875, 0.2206], ["As", 0.885, 0.625, 0.2206], ["Ga", 0.0, 0.25, 0.1765], ["In", 0.25, 0.0, 0.1765], ["Ga", 0.0, 0.75, 0.1765], ["In", 0.25, 0.5, 0.1765], ["Ga", 0.5, 0.25, 0.1765], ["In", 0.75, 0.0, 0.1765], ["Ga", 0.5, 0.75, 0.1765], ["In", 0.75, 0.5, 0.1765], ["As", 0.1151, 0.125, 0.1324], ["As", 0.385, 0.375, 0.1324], ["As", 0.1151, 0.625, 0.1324], ["As", 0.385, 0.875, 0.1324], ["As", 0.6151, 0.125, 0.1324], ["As", 0.885, 0.375, 0.1324], ["As", 0.6151, 0.625, 0.1324], ["As", 0.885, 0.875, 0.1324], ["Ga", 0.9984, 0.0045, 0.0905], ["In", 0.2524, 0.2518, 0.0871], ["Ga", 0.9972, 0.4979, 0.0879], ["In", 0.2534, 0.7465, 0.0892], ["Ga", 0.4982, 0.0033, 0.089], ["In", 0.7424, 0.2578, 0.0864], ["Ga", 0.4983, 0.4994, 0.0848], ["In", 0.7485, 0.7474, 0.0889], ["As", 0.1166, 0.3781, 0.0428], ["As", 0.3894, 0.1265, 0.0438], ["As", 0.1124, 0.8764, 0.0511], ["As", 0.378, 0.6255, 0.0402], ["As", 0.6089, 0.3737, 0.0371], ["As", 0.8893, 0.1327, 0.0465], ["As", 0.6106, 0.8756, 0.0461], ["As", 0.8779, 0.6196, 0.0448], ["Ga", 0.0165, 0.2389, 0.0005], ["In", 0.2422, 0.9998, 0.0076], ["Ga", 0.0004, 0.7523, 0.0081], ["In", 0.1997, 0.5436, 0.9998], ["Ga", 0.4906, 0.2422, 0.993], ["In", 0.774, 0.9796, 0.0109], ["Ga", 0.4776, 0.778, 0.002], ["In", 0.7639, 0.4864, 0.9964], ["O", 0.4575, 0.8534, 0.6636], ["O", 0.7579, 0.2431, 0.9445], ["O", 0.8176, 0.7376, 0.5046], ["O", 0.6862, 0.2125, 0.8118], ["O", 0.7912, 0.5177, 0.5225], ["O", 0.4753, 0.6724, 0.8777], ["O", 0.4235, 0.908, 0.5839], ["O", 0.7617, 0.1593, 0.5769], ["O", 0.5546, 0.1537, 0.9543], ["O", 0.4422, 0.3815, 0.6346], ["O", 0.3053, 0.7442, 0.6222], ["Si", 0.2161, 0.2758, 0.8711], ["Si", 0.0011, 0.6075, 0.6779], ["O", 0.1019, 0.6036, 0.6448], ["O", 0.5789, 0.3275, 0.5648], ["Si", 0.4924, 0.9702, 0.8675], ["Ti", 0.683, 0.1207, 0.9253], ["Si", 0.7064, 0.7492, 0.7735], ["Ti", 0.0905, 0.081, 0.9315], ["Ti", 0.7068, 0.4794, 0.7484], ["Ti", 0.6712, 0.758, 0.6098], ["O", 0.5256, 0.7071, 0.9565], ["Si", 0.8306, 0.641, 0.5399], ["Ti", 0.4068, 0.1402, 0.7485], ["O", 0.8717, 0.8855, 0.4488], ["Ti", 0.4089, 0.0825, 0.5801], ["O", 0.0376, 0.9928, 0.4738], ["Si", 0.8789, 0.3066, 0.9383], ["O", 0.6281, 0.2146, 0.6453], ["Ti", 0.0805, 0.8773, 0.8187], ["Si", 0.0459, 0.95, 0.593], ["O", 0.2208, 0.4708, 0.937], ["O", 0.8749, 0.38, 0.8973], ["O", 0.206, 0.9529, 0.9422], ["O", 0.7268, 0.5206, 0.9374], ["O", 0.1678, 0.1661, 0.8942], ["O", 0.8744, 0.1939, 0.7641], ["Si", 0.5603, 0.1977, 0.8307], ["O", 0.8993, 0.3776, 0.9801], ["O", 0.2276, 0.9084, 0.8259], ["Ti", 0.6022, 0.1199, 0.6894], ["O", 0.3298, 0.0063, 0.7576], ["O", 0.1111, 0.1121, 0.7721], ["O", 0.7451, 0.7707, 0.9261], ["O", 0.0372, 0.5355, 0.7179], ["O", 0.4414, 0.5226, 0.4859], ["O", 0.9621, 0.6436, 0.5531], ["Ti", 0.1561, 0.1001, 0.6629], ["O", 0.6809, 0.9016, 0.5916], ["O", 0.3499, 0.8047, 0.7402], ["O", 0.4962, 0.0097, 0.7133], ["O", 0.6756, 0.1529, 0.7355], ["O", 0.6669, 0.5625, 0.459], ["Si", 0.3492, 0.4065, 0.933], ["O", 0.4641, 0.2162, 0.7012], ["O", 0.3572, 0.2351, 0.5859], ["O", 0.3522, 0.717, 0.8136], ["O", 0.8334, 0.9625, 0.5276], ["O", 0.2265, 0.9784, 0.6846], ["Ti", 0.9854, 0.1041, 0.7408], ["O", 0.7756, 0.1132, 0.8784], ["O", 0.681, 0.9944, 0.6738], ["O", 0.2865, 0.2343, 0.75], ["O", 0.1208, 0.0509, 0.6126], ["O", 0.0349, 0.1447, 0.6916], ["O", 0.3913, 0.9509, 0.8997], ["O", 0.2471, 0.2242, 0.6616], ["O", 0.3818, 0.8916, 0.9799], ["O", 0.0871, 0.3296, 0.767], ["Si", 0.4257, 0.8074, 0.6181], ["O", 0.1056, 0.6732, 0.9816], ["Ti", 0.9538, 0.8208, 0.7362], ["Si", 0.3236, 0.8824, 0.9347], ["O", 0.4252, 0.5219, 0.9299], ["Ti", 0.7802, 0.5019, 0.8894], ["Si", 0.7395, 0.4622, 0.4827], ["O", 0.7121, 0.4439, 0.6949], ["O", 0.0608, 0.5806, 0.8965], ["O", 0.8379, 0.4066, 0.453], ["O", 0.4247, 0.27, 0.494], ["O", 0.9138, 0.9706, 0.6048], ["O", 0.7495, 0.0005, 0.9498], ["Ti", 0.7882, 0.0037, 0.5761], ["O", 0.3581, 0.489, 0.5606], ["O", 0.6646, 0.4945, 0.8526], ["O", 0.6666, 0.3465, 0.4909], ["O", 0.9746, 0.7684, 0.9209], ["O", 0.0515, 0.7619, 0.4887], ["Si", 0.9813, 0.6847, 0.8829], ["O", 0.6754, 0.6255, 0.7551], ["O", 0.0789, 0.831, 0.7668], ["O", 0.3225, 0.7441, 0.9266], ["Si", 0.5641, 0.438, 0.8264], ["O", 0.6828, 0.7657, 0.6642], ["O", 0.4775, 0.1623, 0.7947], ["Ti", 0.9411, 0.8808, 0.4989], ["Ti", 0.079, 0.6274, 0.5156], ["O", 0.9928, 0.0002, 0.8293], ["O", 0.0851, 0.8252, 0.6073], ["O", 0.7699, 0.0202, 0.7973], ["Ti", 0.6075, 0.8722, 0.6928], ["O", 0.8561, 0.633, 0.8724], ["Si", 0.7496, 0.1437, 0.7762], ["Ti", 0.3554, 0.9217, 0.7084], ["O", 0.1331, 0.3865, 0.8717], ["O", 0.5994, 0.9014, 0.885], ["O", 0.8504, 0.4534, 0.7658], ["O", 0.187, 0.1579, 0.4885], ["O", 0.603, 0.4109, 0.7807], ["Si", 0.4368, 0.6601, 0.9245], ["O", 0.0269, 0.5101, 0.4879], ["O", 0.9764, 0.7375, 0.691], ["O", 0.6164, 0.1369, 0.4682], ["Ti", 0.1659, 0.6956, 0.6076], ["O", 0.3976, 0.7382, 0.5256], ["Si", 0.8244, 0.4299, 0.6667], ["Ti", 0.5566, 0.2307, 0.5115], ["Ti", 0.8453, 0.0156, 0.8457], ["Ti", 0.8664, 0.8715, 0.9322], ["O", 0.923, 0.9692, 0.7286], ["Ti", 0.3457, 0.5933, 0.5191], ["O", 0.2309, 0.2436, 0.8244], ["O", 0.886, 0.5519, 0.6592], ["O", 0.9867, 0.2204, 0.9435], ["O", 0.7908, 0.3756, 0.6236], ["O", 0.3805, 0.3375, 0.9722], ["O", 0.0378, 0.7512, 0.8459], ["O", 0.4905, 0.9378, 0.4894], ["O", 0.9149, 0.3533, 0.6927], ["Ti", 0.3447, 0.864, 0.7948], ["O", 0.4512, 0.515, 0.8235], ["O", 0.2602, 0.8998, 0.4852], ["Ti", 0.6922, 0.2738, 0.6021], ["O", 0.2268, 0.6183, 0.4833], ["O", 0.6739, 0.7545, 0.8203], ["O", 0.4365, 0.0906, 0.6347], ["O", 0.3311, 0.3249, 0.8939], ["O", 0.8231, 0.8787, 0.8694], ["Ti", 0.1709, 0.0204, 0.507], ["Si", 0.1777, 0.2322, 0.7796], ["O", 0.0604, 0.9527, 0.5443], ["Ti", 0.4311, 0.3722, 0.5818], ["O", 0.2718, 0.5688, 0.8666], ["O", 0.5304, 0.3199, 0.8491], ["O", 0.1885, 0.6346, 0.5581], ["O", 0.9724, 0.9984, 0.9177], ["O", 0.5237, 0.7192, 0.6043], ["Ti", 0.9767, 0.4076, 0.739], ["Si", 0.1706, 0.5063, 0.8909], ["O", 0.2964, 0.0245, 0.5438], ["O", 0.1217, 0.1198, 0.9858], ["O", 0.8426, 0.7669, 0.7677], ["O", 0.5276, 0.1128, 0.5487], ["Si", 0.3856, 0.6191, 0.8441], ["O", 0.6384, 0.839, 0.7449], ["O", 0.7554, 0.6645, 0.5793], ["Ti", 0.395, 0.2365, 0.6509], ["Ti", 0.6972, 0.7869, 0.8748], ["Ti", 0.3861, 0.8907, 0.5228], ["O", 0.5411, 0.1033, 0.8669], ["O", 0.8936, 0.8579, 0.9878], ["O", 0.4602, 0.9309, 0.823]]}, "definitions": "The barrier for holes is the channel's valence edge less the insulator's, and that for electrons is the insulator's conduction edge less the channel's. By our own rule, the glass's valence edge passes over one filled level for every 20 anions, which in oxides usually puts it 0.2 to 0.7 eV under the highest, and with nitrogen can put it further. Its conduction edge passes over up to as many empty levels that are spread over fewer than ten atoms.", "run_times": ["r²SCAN and HSE06 on the channel's crystal in our DFT code (8 atoms): 279 s on 16 vCPUs (AMD EPYC).", "melt, quench and vibrations of the glass with PET-MAD, 6 runs (105 atoms): 3,016 to 3,149 s each on 4 vCPUs (AMD EPYC).", "r²SCAN relaxation of the glass in our DFT code, 6 runs (105 atoms): 225 to 812 s each on 16 vCPUs (AMD EPYC, Intel Xeon).", "levels of the glass in our DFT code, once with HSE06 and twice with dielectric-dependent PBE0, 6 runs (105 atoms): 251 to 456 s each on 16 vCPUs (AMD EPYC, Intel Xeon).", "melt and quench of the insulator on the channel with PET-MAD, 10 runs (250 atoms): 1,207 to 1,949 s each on 16 vCPUs (AMD EPYC).", "r²SCAN relaxation of the stack in our DFT code, 10 runs (250 atoms): 204 to 811 s each on 16 vCPUs (AMD EPYC, Intel Xeon)."]}